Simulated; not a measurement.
{"formula": "Sr2Ge3O8", "space_group": "C2/m", "property": "Seebeck coefficient against doping and temperature", "of": {"carriers": "holes"}, "method": {"name": "Boltzmann equation at a constant relaxation time, on r²SCAN's bands with spin–orbit coupling", "program": "The DFT code and BoltzTraP2 26.3.1"}, "notes": ["BoltzTraP2 interpolated the bands from 253 k-points that symmetry leaves distinct, and misses further points near the edges by about 1 meV.", "Each mass is that of one parabolic band with as many holes and the same conductivity or Seebeck coefficient.", "The values without an axis are for grains of all orientations side by side. In so low a symmetry the axes are the conductivity's principal ones, which are found anew at each doping and temperature.", "While one sign of carrier conducts, the coefficient depends on how the relaxation time changes with energy, and not on its length. The second set of values has scattering in proportion to the density of states, which in doped crystals missed measurements by more, nearly always falling short, and sometimes had the wrong sign.", "Doping only moves the Fermi level in the static crystal's bands, which is crude at 10²¹ per cm³. Phonon drag and polarons are left out, and whether the crystal can be so doped or so heated isn't calculated.", "The remaining notes are on the crystal's structure and ground state.", "The gap in r²SCAN is typically 20 to 30% too narrow, by our tests."], "caution": "Some of these results are doubtful; see the notes after them.", "values": {"net_doping_per_cm3": [1e+18, 1e+19, 1e+20, 1e+21], "seebeck_coefficient_microvolt_per_K": {"300 K": [760, 562, 365, 173], "600 K": [812, 613, 415, 215], "900 K": [840, 641, 443, 243]}, "seebeck_coefficient_with_scattering_by_density_of_states_microvolt_per_K": {"300 K": [693, 495, 302, 141], "600 K": [792, 593, 396, 204], "900 K": [828, 630, 432, 235]}, "seebeck_coefficient_by_axis_microvolt_per_K": {"best conducting": {"300 K": [758, 559, 362, 167], "600 K": [806, 607, 408, 208], "900 K": [832, 634, 435, 235]}, "second": {"300 K": [758, 560, 364, 180], "600 K": [820, 621, 423, 224], "900 K": [844, 646, 447, 248]}, "third": {"300 K": [780, 582, 383, 181], "600 K": [818, 620, 421, 221], "900 K": [858, 660, 462, 264]}}, "conductivity_over_relaxation_time_1e18_per_ohm_m_s": {"300 K": [0.0066, 0.066, 0.66, 6.1], "600 K": [0.005, 0.05, 0.5, 4.8], "900 K": [0.0041, 0.041, 0.4, 3.9]}, "conductivity_over_relaxation_time_by_axis_1e18_per_ohm_m_s": {"best conducting": {"300 K": [0.011, 0.11, 1.1, 10], "600 K": [0.0082, 0.082, 0.82, 7.7], "900 K": [0.0064, 0.064, 0.64, 6.0]}, "second": {"300 K": [0.0065, 0.065, 0.64, 5.8], "600 K": [0.0051, 0.051, 0.51, 4.9], "900 K": [0.0043, 0.043, 0.42, 4.1]}, "third": {"300 K": [0.0022, 0.022, 0.22, 2.2], "600 K": [0.0018, 0.018, 0.18, 1.7], "900 K": [0.0015, 0.015, 0.15, 1.5]}}, "fermi_level_below_the_valence_band_top_eV": {"300 K": [-0.16, -0.1, -0.04, 0.03], "600 K": [-0.39, -0.27, -0.15, -0.02], "900 K": [-0.62, -0.44, -0.26, -0.08]}, "conductivity_mass_in_electron_masses": {"300 K": [4.2, 4.3, 4.3, 4.6], "600 K": [5.6, 5.6, 5.6, 5.9], "900 K": [6.9, 6.9, 7.0, 7.3]}, "seebeck_mass_in_electron_masses": {"300 K": [7.9, 7.9, 7.9, 7.6], "600 K": [5.9, 5.9, 5.8, 5.5], "900 K": [4.9, 4.9, 4.8, 4.6]}, "highest_power_factor_over_relaxation_time_1e10_W_per_m_K2_s": {"300 K": 18, "600 K": 22, "900 K": 23}, "doping_at_that_power_factor_per_cm3": {"300 K": 1e+21, "600 K": 1e+21, "900 K": 1e+21}, "seebeck_coefficient_at_that_power_factor_microvolt_per_K": {"300 K": 176, "600 K": 215, "900 K": 243}, "gap_of_these_bands_eV": 3.51}, "structure": {"cell": {"a": 11.768, "b": 5.973, "c": 4.969, "beta": 109.83}, "sites": [["Sr", "4i", 0.2778, 0, 0.8312], ["Ge", "2a", 0, 0, 0], ["Ge", "4h", 0, 0.2639, 0.5], ["O", "4i", 0.0936, 0, 0.3969], ["O", "4i", 0.3983, 0, 0.5256], ["O", "8j", 0.0904, 0.218, 0.8828]], "relaxed_in": "r²SCAN", "starting_structure": "a calculated one from the Alexandria database"}, "ground_state": {"method": "r²SCAN", "program": "dft", "energy_above_hull_meV_per_atom": 51, "magnetic_order": "none"}, "notes_on_the_results": {"notes": ["The bands have a gap of 3.51 eV, against a gap of 3.51 eV without spin–orbit coupling.", "Within 0.3 eV of their top, the valence bands have maxima at the zone-boundary point k = (1, 0, −0.5) (one valley), at the zone-boundary point k = (0.5, 0.5, 0) (one valley, 0.02 eV lower) and at a point near k = (0.99, 0.35, −0.5) (2 valleys, 0.19 eV lower). Here k is in the reciprocal axes of the conventional cell. Valleys with a barrier of under 15 meV between them count as one.", "The highest power factor is sought among the dopings of 10¹⁷ to 10²¹ per cm³ that give the coefficient the carriers' own sign, and leave the Fermi level within 0.5 eV of the gap. At 600 and 900 K it is still rising at one of those limits."], "on_the_method": {"known_error": "In our only tests with gaps over 1 eV in r²SCAN, on three oxides and TiCoSb, whose gaps reach 2.2 eV, it fell short of all 14 measured coefficients, typically by a third."}}, "run_times": {"this_property": ["r²SCAN+SOC single point with band energies, 3 runs (13 atoms, 60 k-points): from 20 s (bands at 78 k-points) to 31 s (bands at 168 k-points) on 16 vCPUs (AMD EPYC), summing to 71 s.", "BoltzTraP2, band interpolation and Boltzmann transport (13 atoms, 11 bands, 253 irreducible k-points): 6 s on 4 vCPUs (AMD EPYC).", "BoltzTraP2, band interpolation and search for valleys (13 atoms, 11 bands, 253 irreducible k-points): 3 s on 4 vCPUs (AMD EPYC).", "Together these used 20 vCPU-minutes."]}}